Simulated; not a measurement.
{"series": "Al(CH3)Cl* → AlCl* + CH3*, on the clean faces of conductors", "what_changes": "the face", "about": "These values are gathered from the members' own records, and the series may have further members that aren't given here. A pair of members is compared in the methods that have both. The methods disagree on it if two put it in opposite orders, each by more than any stated margin, and it's otherwise too close to tell if one is within that margin. Signs are counted likewise. A percentage is null where the mean size is within the margin. Agreement between methods doesn't show that they're right.", "quantities": [{"quantity": "the reaction's energy, in eV", "methods_and_checks": ["Plane-wave PAW DFT. rev-vdW-DF2 made the structures and vibrations, from starts that learned potentials proposed, and r²SCAN+rVV10, optB88-vdW and RPBE are single points on those structures. optB88-vdW is close kin to rev-vdW-DF2, so their agreement shows little, and RPBE has no dispersion, so it binds large fragments too weakly. A star marks what is adsorbed. Each fragment is alone in its cell on a clean face, where a film that grows is crowded and rough. Energies are electronic, with no zero-point energy unless they say so. Against 9 binding energies of H, O and small molecules on Ru, Rh and Ir, derived from measurements, the mean absolute error was 0.33 eV (29% of the mean size) in rev-vdW-DF2, 0.49 (43%) in r²SCAN+rVV10, 0.33 (29%) in optB88-vdW and 0.29 (25%) in RPBE. In rev-vdW-DF2, all of them were too strong. RPBE's error is mostly that of NH₃ and two alkanes, which it binds too weakly or not at all. In rev-vdW-DF2, 7 differences between them of over 0.2 eV (0.61 on average) were 25% off, and 100% had the right sign. So rev-vdW-DF2 missed our pass mark (0.2 eV and 25%, with differences under 50% off and 85% right in sign). Trends between faces are barely tested. No measured case had a halogen, a precursor or a large ligand, or was on Mo or a compound. In all 26 whole reactions that were checked against tabulated enthalpies (of metal halides, carbonyls and RuO₄), all four methods put the way from the gaseous precursor to the film too far uphill, by a mean 1.6 to 1.9 eV a molecule (47% to 57% of the mean size). Their spread doesn't show this error, and how it's shared among the steps is unknown."], "members": [{"member": "Al₃Sc(111)", "rev-vdW-DF2": 0.38, "r²SCAN+rVV10": 0.28, "optB88-vdW": 0.42, "RPBE": 0.36}, {"member": "Al₃Ta(110)", "rev-vdW-DF2": 0.69, "r²SCAN+rVV10": 0.83, "optB88-vdW": 0.66, "RPBE": 0.61}, {"member": "Al₃Ti(110)", "rev-vdW-DF2": 0.51, "r²SCAN+rVV10": 0.56, "optB88-vdW": 0.49, "RPBE": 0.41}, {"member": "Co(0001)", "rev-vdW-DF2": -0.18, "r²SCAN+rVV10": -0.25, "optB88-vdW": -0.07, "RPBE": -0.03}, {"member": "CoAl(110)", "rev-vdW-DF2": -0.28, "r²SCAN+rVV10": -0.37, "optB88-vdW": -0.17, "RPBE": -0.16}, {"member": "Cu(111)", "rev-vdW-DF2": 0.5, "r²SCAN+rVV10": 0.38, "optB88-vdW": 0.59, "RPBE": 0.6}, {"member": "D0₂₃-ZrAl₃(110)", "rev-vdW-DF2": 0.43, "r²SCAN+rVV10": 0.41, "optB88-vdW": 0.43, "RPBE": 0.32}, {"member": "IrAl(110)", "rev-vdW-DF2": -0.11, "r²SCAN+rVV10": -0.19, "optB88-vdW": -0.04, "RPBE": -0.11}, {"member": "Mo(110)", "note": "Al(CH3)Cl* has a pose 0.72 eV lower in rev-vdW-DF2 that counts as broken, though its Al–Cl distance is only 3.02 Å, so its energy depends on where a bond is taken to end.", "rev-vdW-DF2": -0.71, "r²SCAN+rVV10": -0.75, "optB88-vdW": -0.63, "RPBE": -0.6}, {"member": "Mo(111)", "rev-vdW-DF2": -0.04, "r²SCAN+rVV10": -0.05, "optB88-vdW": -0.02, "RPBE": 0.03}, {"member": "Mo(321)", "rev-vdW-DF2": -0.8, "r²SCAN+rVV10": -0.85, "optB88-vdW": -0.76, "RPBE": -0.78}, {"member": "Ni(111)", "rev-vdW-DF2": -0.16, "r²SCAN+rVV10": -0.14, "optB88-vdW": -0.05, "RPBE": 0.02}, {"member": "NiAl(100)", "rev-vdW-DF2": -0.46, "r²SCAN+rVV10": -0.5, "optB88-vdW": -0.48, "RPBE": -0.6}, {"member": "NiAl(110)", "rev-vdW-DF2": 0.58, "r²SCAN+rVV10": 0.43, "optB88-vdW": 0.68, "RPBE": 0.68}, {"member": "Ni₂Al₃(10-11)", "rev-vdW-DF2": -0.35, "r²SCAN+rVV10": -0.4, "optB88-vdW": -0.36, "RPBE": -0.53}, {"member": "Rh(100)", "rev-vdW-DF2": -0.42, "r²SCAN+rVV10": -0.48, "optB88-vdW": -0.37, "RPBE": -0.41}, {"member": "Rh(111)", "rev-vdW-DF2": -0.15, "r²SCAN+rVV10": -0.21, "optB88-vdW": -0.02, "RPBE": 0.04}, {"member": "Rh(211)", "rev-vdW-DF2": -0.52, "r²SCAN+rVV10": -0.55, "optB88-vdW": -0.52, "RPBE": -0.66}, {"member": "RhAl(110)", "rev-vdW-DF2": 0.04, "r²SCAN+rVV10": -0.09, "optB88-vdW": 0.15, "RPBE": 0.16}, {"member": "Ru(0001)", "rev-vdW-DF2": -0.34, "r²SCAN+rVV10": -0.38, "optB88-vdW": -0.21, "RPBE": -0.19}, {"member": "RuAl(100)", "rev-vdW-DF2": 0.35, "r²SCAN+rVV10": 0.73, "optB88-vdW": 0.32, "RPBE": 0.34}, {"member": "RuAl(110)", "rev-vdW-DF2": -0.1, "r²SCAN+rVV10": -0.15, "optB88-vdW": 0.0, "RPBE": 0.04}, {"member": "W(110)", "note": "Al(CH3)Cl* is 0.48 eV higher in rev-vdW-DF2 in the lowest pose found with no bond past the usual limit.", "rev-vdW-DF2": -0.26, "r²SCAN+rVV10": -0.36, "optB88-vdW": -0.21, "RPBE": -0.31}, {"member": "γ-TiAl(110)", "rev-vdW-DF2": 0.39, "r²SCAN+rVV10": 0.43, "optB88-vdW": 0.37, "RPBE": 0.3}, {"member": "η₂-CuAl(001)", "rev-vdW-DF2": 0.07, "r²SCAN+rVV10": 0.19, "optB88-vdW": 0.04, "RPBE": 0.16}, {"member": "θ-CuAl₂(001)", "rev-vdW-DF2": 0.33, "r²SCAN+rVV10": 0.44, "optB88-vdW": 0.4, "RPBE": 0.39}, {"member": "θ-CuAl₂(101)", "rev-vdW-DF2": 0.1, "r²SCAN+rVV10": -0.01, "optB88-vdW": 0.16, "RPBE": 0.0}], "agreement": {"margin": 0.05, "all methods but RPBE": {"on_each_member's_sign": {"agree": 19, "disagree": 1, "too_close_to_tell": 7}, "on_each_pair's_order": {"agree": 298, "disagree": 11, "too_close_to_tell": 42}}, "all methods": {"on_each_member's_sign": {"agree": 18, "disagree": 1, "too_close_to_tell": 8}, "on_each_pair's_order": {"agree": 288, "disagree": 20, "too_close_to_tell": 43}}, "r²SCAN+rVV10 against rev-vdW-DF2": {"on_each_member's_sign": {"agree": 24, "disagree": 0, "too_close_to_tell": 3}, "on_each_pair's_order": {"agree": 308, "disagree": 6, "too_close_to_tell": 37}, "mean_difference": -0.02, "mean_absolute_difference_as_percent_of_the_mean_size": 24.4, "mean_absolute_difference_in_changes_between_members_as_percent_of_their_mean_size": 22.9}, "optB88-vdW against rev-vdW-DF2": {"on_each_member's_sign": {"agree": 20, "disagree": 0, "too_close_to_tell": 7}, "on_each_pair's_order": {"agree": 315, "disagree": 0, "too_close_to_tell": 36}, "mean_difference": 0.0485, "mean_absolute_difference_as_percent_of_the_mean_size": 17.6, "mean_absolute_difference_in_changes_between_members_as_percent_of_their_mean_size": 13.5}, "RPBE against rev-vdW-DF2": {"on_each_member's_sign": {"agree": 20, "disagree": 0, "too_close_to_tell": 7}, "on_each_pair's_order": {"agree": 307, "disagree": 8, "too_close_to_tell": 36}, "mean_difference": 0.0219, "mean_absolute_difference_as_percent_of_the_mean_size": 28.4, "mean_absolute_difference_in_changes_between_members_as_percent_of_their_mean_size": 27.2}}}, {"quantity": "the barrier, as the rise from the reactants to the highest of them, the top and the products, in eV", "methods_and_checks": ["Plane-wave PAW DFT. rev-vdW-DF2 made the structures and vibrations, from starts that learned potentials proposed, and r²SCAN+rVV10, optB88-vdW and RPBE are single points on those structures. optB88-vdW is close kin to rev-vdW-DF2, so their agreement shows little, and RPBE has no dispersion, so it binds large fragments too weakly. A star marks what is adsorbed. Each fragment is alone in its cell on a clean face, where a film that grows is crowded and rough. Energies are electronic, with no zero-point energy unless they say so. Against 15 barriers of small molecules on Ru, Rh, Ir and NiAl, derived from measurements (three are those of functionals that match molecular beams, one of them RPBE), the mean absolute error was 0.41 eV (46% of the mean size) in rev-vdW-DF2, 0.50 (55%) in r²SCAN+rVV10, 0.35 (39%) in optB88-vdW and 0.16 (18%) in RPBE. On average rev-vdW-DF2 put the 7 from the gas 0.56 eV (77%) too low, the 5 splittings on the surface 0.29 eV (31%) too low and the 3 recombinations 0.28 eV (22%) too high. In rev-vdW-DF2, 29 differences between them of over 0.2 eV (0.87 on average) were 58% off, and 86% had the right sign. So rev-vdW-DF2 missed our pass mark (0.2 eV and 25%, with differences under 50% off and 85% right in sign). RPBE met it. Trends between faces are barely tested. No measured case had a halogen, a precursor or a large ligand, or was on Mo or a silicide. In all 26 whole reactions that were checked against tabulated enthalpies (of metal halides, carbonyls and RuO₄), all four methods put the way from the gaseous precursor to the film too far uphill, by a mean 1.6 to 1.9 eV a molecule (47% to 57% of the mean size). Their spread doesn't show this error, and how it's shared among the steps is unknown."]}]}